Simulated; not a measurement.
{"formula": "Sr4PtAu3", "space_group": "Pmm2", "property": "electric field gradients and quadrupole couplings", "method": {"name": "r²SCAN", "program": "dft", "known_error": "These runs use's own PAW data, which differ from the ground state's."}, "notes": ["The gradients are for atoms at rest. Vzz is the tensor's principal value of largest size. A coupling is the size of eQVzz/h, for the isotope's tabulated quadrupole moment Q (Stone, IAEA, INDC(NDS)-0833, 2021). A site's number counts its element's sites in the structure's order.", "Spin–orbit coupling is left out, which can move the gradients at and beside Pt and Au. In our tests it moved some heavy elements' by next to nothing, and Bi's in Bi₂Se₃ by over half.", "We haven't compared a gradient at Pt with measurement, so the known error doesn't cover it."], "caution": "Some of these results are doubtful; see the notes after them.", "structure": {"cell": {"a": 4.301, "b": 4.658, "c": 11.45}, "sites": [["Sr", "1a", 0, 0, 0], ["Sr", "1b", 0, 0.5, 0.2898], ["Sr", "1c", 0.5, 0, 0.5184], ["Sr", "1d", 0.5, 0.5, 0.7862], ["Pt", "1a", 0, 0, 0.7241], ["Au", "1b", 0, 0.5, 0.575], ["Au", "1c", 0.5, 0, 0.2247], ["Au", "1d", 0.5, 0.5, 0.0727]], "relaxed_in": "r²SCAN", "starting_structure": "a calculated one from the Alexandria database"}, "values": {"sites": {"Sr1": {"Vzz_1e21_V_per_m2": 0.64, "asymmetry": 0.52, "isotope": "87Sr", "quadrupole_coupling_size_MHz": 4.7, "highest_NQR_line_MHz": 0.766}, "Sr2": {"Vzz_1e21_V_per_m2": -1.11, "asymmetry": 0.01, "isotope": "87Sr", "quadrupole_coupling_size_MHz": 8.17, "highest_NQR_line_MHz": 1.36}, "Sr3": {"Vzz_1e21_V_per_m2": -2.15, "asymmetry": 0.27, "isotope": "87Sr", "quadrupole_coupling_size_MHz": 15.9, "highest_NQR_line_MHz": 2.63}, "Sr4": {"Vzz_1e21_V_per_m2": 2.83, "asymmetry": 0.86, "isotope": "87Sr", "quadrupole_coupling_size_MHz": 20.9, "highest_NQR_line_MHz": 3.26}, "Pt": {"Vzz_1e21_V_per_m2": 11.8, "asymmetry": 0.96}, "Au1": {"Vzz_1e21_V_per_m2": 17.5, "asymmetry": 0.5, "Vzz_axis": "along a", "isotope": "197Au", "quadrupole_coupling_size_MHz": 231, "highest_NQR_line_MHz": 120}, "Au2": {"Vzz_1e21_V_per_m2": 14.4, "asymmetry": 0.3, "Vzz_axis": "along a", "isotope": "197Au", "quadrupole_coupling_size_MHz": 190, "highest_NQR_line_MHz": 96.6}, "Au3": {"Vzz_1e21_V_per_m2": 12.4, "asymmetry": 0.98, "isotope": "197Au", "quadrupole_coupling_size_MHz": 164, "highest_NQR_line_MHz": 94.3}}}, "ground_state": {"method": "r²SCAN", "program": "dft", "energy_above_hull_meV_per_atom": 6, "magnetic_order": "none"}, "notes_on_the_results": {"notes": ["By Löwdin's projections in the DFT code, Au1's d orbitals hold 9.69 electrons, and dxy + dx²−y² − (dxz + dyz)/2 − dz² is −0.01, with z along the axis of Vzz; Au2's d orbitals hold 9.71 electrons, and dxy + dx²−y² − (dxz + dyz)/2 − dz² is −0.01, with z along the axis of Vzz; Au3's d orbitals hold 9.71 electrons, and dxy + dx²−y² − (dxz + dyz)/2 − dz² is −0.01, with z along the axis of Vzz. These counts move charge from anions to cations, so they compare only between sites with like neighbours, and to about 0.03 electron. A positive imbalance makes Vzz more positive, but uneven p orbitals, which aren't counted, often outweigh it.", "The gradient at Pt is what is left of large parts that cancel.", "The gradient at Au1, Au2 and Au3 is less sure than the known error says. Those of linear gold(I) were 11 to 38% too small, and those of square-planar gold(III) up to 1.9 mm/s off, most of all where the measured one is near zero.", "At Sr1, Sr2, Sr3, Sr4 and Pt, a coarser mesh of k-points may change the gradient by up to a quarter, or by 0.04 × 10²¹ V/m² where it is small.", "Where the asymmetry is near 1, Vzz's sign and axis say little."]}, "run_times": {"this_property": ["r²SCAN single point with electric field gradients (8 atoms, 1,680 k-points): 5.4 min on 4 vCPUs (Intel Xeon).", "r²SCAN single point with electric field gradients on a coarser k-mesh as a check (8 atoms, 792 k-points): 4.5 min on 4 vCPUs (Intel Xeon).", "r²SCAN single point (8 atoms, 384 k-points): 52 s on 4 vCPUs (AMD EPYC).", "Together these used 43 vCPU-minutes."]}}